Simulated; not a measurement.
{"fragment": "Si3H8", "formula": "Si3H8", "covered_by": "PF3*, 3 in the cell, or 3.1 a nm²", "face": "CsCl-type RuSi(110)", "about": "Part of a network of reactions for the thermal atomic layer deposition of RuSi on itself. The slab was cut from the crystal at rev-vdW-DF2's lattice (a = 2.931 Å), and is 6.3 Å thick, with its lowest 50% of atoms held and Ru and Si outermost. In rev-vdW-DF2 it had the lowest surface energy of 8 endings of 5 low-index faces that aren't polar, each in its smallest cell, at chemical potentials midway between those of the film's equilibria with its two neighbouring solids. In rev-vdW-DF2's tests of this slab with Cl, CO and an adatom, a finer k-mesh than the energies' moved an energy of adsorption by up to 0.03 eV (1.5%), a wider cell (where the site was the same) by 0.02 eV (1.1%), and more held layers by 0.04 eV (2.2%), where the percentages are of those energies' mean size. The film is taken to be this form of the crystal, though it may grow in another, or be amorphous.", "method": "Plane-wave PAW DFT in our DFT code. rev-vdW-DF2 made the structures and vibrations, from starts that learned potentials proposed, and r²SCAN+rVV10, optB88-vdW and RPBE are single points on those structures. optB88-vdW is close kin to rev-vdW-DF2, so their agreement shows little. RPBE has no dispersion, so it binds large fragments too weakly, to the slab and to each other. A star marks what is adsorbed. Energies are electronic, with no zero-point energy unless they say so. PET-MAD ran with D3 dispersion. The slab is Ru32Si32, with its lowest 32 atoms held, in a cell of 0.97 nm² by 25 Å, with a dipole correction. Its k-mesh is 2×2 shifted for structures and 3×3 for energies, which are extrapolated from a Gaussian smearing of 0.2 eV. Each energy had a search for lower electronic states. rev-vdW-DF2's also tested for a magnet, and the other methods have spin only where it found one. In a bond or a structure the slab's atoms are marked (s) and the layer's (l), and z is from the slab's highest atom under the layer alone. Atoms count as bonded within 1.22 times the sum of their covalent radii plus 0.1 Å, and hollows of different stacking aren't told apart. Wavenumbers are with the slab held still, so by the reduced mass the stretch of a bond to one of its atoms is too low, by up to about half where that atom is much the lighter. The layer is held still too, so the stretch of a heavy atom's bond to one of its light atoms can be several times too low. The layer's copies are spectators, and whatever the equation names is added to them. Every structure has that same count, which stay whole on the slab but are arranged anew, and its energy is taken against the layer alone, as its own search arranged it, which needn't be the lowest way. What is added can squeeze the spectators into the rest of a small cell, which can cost more than on a wide face at this coverage. Only a metal atom that is added, bare or in a complex, may bond to spectators, and not if one of its ligands is their like. Any other bond to one counts as another species, and so as another step. Whether such a layer would form, or last at a process's temperature, isn't tested here.", "the_layer_alone_in_rev-vdW-DF2": {"copies_by_their_bonds": {"P to 1 Ru": 3}}, "known_errors": ["Against 9 binding energies of H, O and small molecules on Ru, Rh and Ir, derived from measurements, the mean absolute error was 0.33 eV (29% of the mean size) in rev-vdW-DF2, 0.49 (43%) in r²SCAN+rVV10, 0.33 (29%) in optB88-vdW and 0.29 (25%) in RPBE. In rev-vdW-DF2, all of them were too strong. RPBE's error is mostly that of NH₃ and two alkanes, which it binds too weakly or not at all. In rev-vdW-DF2, 7 differences between them of over 0.2 eV (0.61 on average) were 25% off, and 100% had the right sign. So rev-vdW-DF2 missed our pass mark (0.2 eV and 25%, with differences under 50% off and 85% right in sign). Trends between faces are barely tested. No measured case had a halogen, a precursor or a large ligand, or was on Mo or a compound.", "That check is of clean faces. Among spectators only two values were checked, water's binding among O on Ru and CO's barrier to burning among O on Rh (with 0.44 of a layer, against the measured 0.5), and the mean absolute error was 0.18 eV (20% of the mean size) in rev-vdW-DF2, 0.33 (37%) in r²SCAN+rVV10, 0.18 (21%) in optB88-vdW and 0.27 (30%) in RPBE. These are too few for a pass.", "A lower arrangement may exist. A fragment that is no step's reactant has seldom had such a start.", "Of 161 random states and tops on covered faces, a search twice as long from another seed found one lower by over 0.1 eV for 29 (18%), by 1.12 eV at most, and only a higher one for 25. It found one for 1 of the 2 that had none.", "In 14 random cases with no spin in the narrower cells, VASP's r²SCAN+rVV10 gave the saddles' heights over their two ends within 0.008 eV of this program's on average (1.0% of their mean size), and 0.04 eV at worst."], "search": "The learned potential PET-MAD relaxed 56 starts, and then 32 changes to the lowest. The starts brought the free molecule down onto the layer or into a hole in it, or took its poses from the clean face, so a lower form may lie behind a barrier. One more had DFT's state on the clean face, held while the spectators settled. Some were set aside, as it broke up (20 starts); a spectator rose out of contact with the slab (12 starts). Another learned potential relaxed the lowest again. DFT relaxed 4 of the proposed structures.", "reaction": "Si3H8(g) → Si3H8*", "entrance": "PET-MAD pressed the molecule through the layer onto the slab and lifted it off in several ways, and DFT relaxed only the highest point of the lowest one or two, with the height of its centre held and springs that keep its bonds from stretching far, which can raise it. A point whose layer then moved by over 0.8 Å is passed over, so the easiest way in may be lower. It lay 4.7 Å from the slab, and at -0.23 eV against the free molecule in rev-vdW-DF2. So no clear barrier over the gas was seen, but the potential may hide one further in.", "in_rev-vdW-DF2": {"bonded": "Si to 2 Ru and 1 Si; H to 1 Ru (×2); Si to 2 Ru", "bonded_on_the_clean_face": "Si to 2 Ru (×3); H to 1 Ru (×2)", "bonds_to_the_slab_Å": {"Si5–Ru(s)": [2.43, 2.62], "Si5–Si(s)": [2.89], "H6–Ru(s)": [1.73], "Si8–Ru(s)": [2.43, 2.53], "H9–Ru(s)": [1.72]}, "own_bonds_Å": {"Si1–H2": 1.49, "Si1–H3": 1.49, "Si1–H4": 1.49, "Si1–Si5": 2.37, "Si5–H6": 1.67, "Si5–H7": 1.5, "Si5–Si8": 2.82, "Si8–H9": 1.68, "Si8–H10": 1.5, "Si8–H11": 1.49}, "bader_charge_e": 0.4, "bader_charges_e": {"Si1": 2.03, "Si5": 1.16, "Si8": 1.88}, "work_function_eV": {"the_layer_alone": 5.3, "with_it": 5.11}, "wavenumbers_cm-1": "64 109 125 139 177 184 233 263 293 297 318 427 476 502 522 642 662 668 737 836 912 923 954 1276 1305 1567 1628 2136 2138 2152 2163 2166 2199", "to_the_nearest_spectators_Å": ["H7–F(l) 2.49", "H9–P(l) 2.85", "Si1–F(l) 3.44"], "structure_Å": "Si1 0.00 0.00 3.59; H2 0.36 1.01 4.63; H3 1.23 -0.65 3.07; H4 -0.88 -1.03 4.22; Si5 -1.30 1.15 1.99; H6 -2.41 -0.03 1.59; H7 -2.26 1.90 2.87; Si8 0.19 3.55 1.93; H9 1.34 4.72 1.55; H10 1.16 2.89 2.86; H11 -0.74 4.31 2.81; Si(s) 0.37 0.02 -0.08; Ru(s) -0.56 2.31 -0.01; Ru(s) -2.34 0.04 -0.14; Ru(s) 1.00 4.76 -0.13; F(l) -3.47 4.05 3.19; P(l) 2.50 7.23 2.22; F(l) 3.13 1.14 2.73"}, "doubts": ["Some of these results are doubtful; see the notes after them."], "notes_on_the_results": {"doubts": ["On PET-MAD 23 of 56 starts of Si3H8* broke up, so it may split where it reaches the slab, as most of those starts put it in a ready hole in the layer. Its state is only the lowest that stayed whole.", "On PET-MAD 82 of 112 starts of Si3H8* on the clean face broke up, so it may split as it lands. Its state is only the lowest that stayed whole."]}, "run_times": ["a search for a fragment's layers with the learned potential PET-MAD (96 atoms): 1,677 s on 16 vCPUs (AMD EPYC).", "anneals by molecular dynamics, and relaxations with a learned potential, and not DFT (76 atoms): 158 s on one shared H100.", "relaxations with a learned potential, and not DFT, 2 runs (76 to 87 atoms): 2 to 3 s each on one shared H100.", "rev-vdW-DF2 relaxation of a slab in our DFT code, 9 runs (76 to 87 atoms): 44 to 249 s each on 16 vCPUs (AMD EPYC, Intel Xeon).", "rev-vdW-DF2 single point on a slab in our DFT code, with a search for lower electronic states, 7 runs (76 to 87 atoms): 26 to 590 s each on 16 vCPUs (AMD EPYC, Intel Xeon).", "a search for a fragment's poses with the learned potential PET-MAD (75 atoms): 944 s on 16 vCPUs (AMD EPYC).", "a search for a fragment's poses among spectators with the learned potential PET-MAD (87 atoms): 575 s on 16 vCPUs (AMD EPYC).", "a search for spectators' places around a held fragment with the learned potential PET-MAD (87 atoms): 114 s on 16 vCPUs (AMD EPYC).", "r²SCAN+rVV10 single point on a slab in our DFT code, with a search for lower electronic states, 4 runs (76 to 87 atoms): 96 to 335 s each on 16 vCPUs (AMD EPYC, Intel Xeon).", "optB88-vdW single point on a slab in our DFT code, with a search for lower electronic states, 4 runs (76 to 87 atoms): 30 to 74 s each on 16 vCPUs (AMD EPYC, Intel Xeon).", "RPBE single point on a slab in our DFT code, with a search for lower electronic states, 4 runs (76 to 87 atoms): 30 to 60 s each on 16 vCPUs (AMD EPYC, Intel Xeon).", "rev-vdW-DF2 force constants of an adsorbate by finite differences in our DFT code, 2 runs (87 atoms): 414 to 961 s each on 16 vCPUs (Intel Xeon).", "rev-vdW-DF2 relaxation with a molecule's height held in our DFT code, with the learned potential PET-MAD choosing the steps, 2 runs (87 atoms): 80 to 91 s each on 16 vCPUs (AMD EPYC)."]}